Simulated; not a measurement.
{"formula": "UCr5P3", "space_group": "P2_1/m", "property": "orbital make-up of the electronic states", "method": {"name": "r²SCAN, with Löwdin's projections of the states", "program": "our DFT code", "known_error": "In our tests on 61 crystals, our DFT code and VASP agreed within 0.05 eV on a centre and 1 point on a share nine times in ten, but another choice of orbitals often changes a share by 10 to 60% of itself, and typically moves a centre by 0.1 eV, or by 0.3 for an early metal's d and 0.7 for a metal's p."}, "notes": ["Our DFT code projects the states on free atoms' orbitals, made orthogonal by Löwdin's method, and our own script averages over energy, so counts and shares are approximate.", "A shell's centre is the mean energy of the middle 80% of its filled states, over all its element's atoms, and its marks are the means around their 10% and 90% points. Its count includes its share of the bonds, so a formally empty shell has one too.", "Energies are from the Fermi level, and states are counted down to −12 eV, or −17 for U 6d, Cr 3d and P 3p. A shell may have gaps between its marks, so its centre is a mean and needn't be a level. Weight in a distant band can pull a mark far out, and the centre too.", "In reality the 5f states of U are much changed by spin–orbit coupling and by correlation, which are left out, so their figures are only a rough guide.", "Densities of states are of both spins, and are converged to about 5%, except beside narrow peaks and in dips. Those at the Fermi level are averaged over about 0.1 eV, so beside a steep edge they take in its tail.", "The rest of the states lies in shells that aren't named, such as most elements' outer s, or in no orbital, as between the atoms. Most metals' empty p shells aren't projected on, so their neighbours' counts and shares take in part of that weight.", "The d shell of U is wide enough to take in part of the neighbours' states, so its weight in the filled states and at the Fermi level can be too high.", "The remaining notes are on the crystal's structure and ground state.", "r²SCAN puts the magnetic metals Cr, Fe and Co too low in energy beside many of their compounds, so one that has been made can seem unstable, most of all where that element is among its competing phases.", "A partly filled 5f shell has several states in r²SCAN, and a calculation can end in one that is up to 0.1 eV per atom above the lowest, with another gap and another ranking of the magnetic orders. In our tests, r²SCAN's volumes for metals with moments on uranium ran from 4% too small to 7% too large.", "DFT can miss strong correlation in the 5f bands of uranium, so the real states at the Fermi level may be quite different.", "r²SCAN can give a metal moments that are too large, or that the real one lacks, and can choose the wrong order.", "r²SCAN's large moments on Cr made several metals' volumes over 5% too large in our tests."], "caution": "The crystal's structure or ground state is in some doubt; see the notes after the results.", "structure": {"cell": {"a": 7.212, "b": 3.736, "c": 9.706, "beta": 100.12}, "sites": [["U", "2e", 0.1922, 0.25, 0.2769], ["Cr", "2e", 0.0804, 0.25, 0.5894], ["Cr", "2e", 0.3821, 0.25, 0.008], ["Cr", "2e", 0.4603, 0.25, 0.5832], ["Cr", "2e", 0.6825, 0.25, 0.2268], ["Cr", "2e", 0.8678, 0.25, 0.9927], ["P", "2e", 0.1027, 0.25, 0.8436], ["P", "2e", 0.5682, 0.25, 0.8332], ["P", "2e", 0.7492, 0.25, 0.4874]], "relaxed_in": "r²SCAN", "starting_structure": "a calculated one from the Materials Project"}, "values": {"filled_shells": {"U 6d": {"electrons_per_atom": 3.0, "centre_eV": null, "lower_mark_eV": null, "upper_mark_eV": -0.8}, "U 5f": {"electrons_per_atom": 3.0, "centre_eV": -0.91, "lower_mark_eV": -2.9, "upper_mark_eV": -0.3}, "Cr 3d": {"electrons_per_atom": 5.1, "centre_eV": -2.4, "lower_mark_eV": -5.3, "upper_mark_eV": -0.8}, "P 3p": {"electrons_per_atom": 3.7, "centre_eV": -4.83, "lower_mark_eV": -6.5, "upper_mark_eV": -2.3}}, "states_at_the_fermi_level_per_eV_per_atom": 0.46, "mean_states_per_eV_per_atom_in_ranges_from_the_fermi_level": {"−1.5 to 0 eV": 0.8, "−0.3 to 0 eV": 0.54, "0 to 0.3 eV": 0.74, "0 to 1.5 eV": 1.19}, "shares_at_the_fermi_level_percent": {"Cr 3d": 61, "U 5f": 21, "U 6d": 8, "P 3p": 5, "the rest": 5}, "states_at_the_fermi_level_per_eV_per_atom_of_its_element": {"U 6d": 0.32, "U 5f": 0.87, "Cr 3d": 0.51, "P 3p": 0.07}}, "ground_state": {"method": "r²SCAN", "program": "our DFT code", "energy_above_hull_meV_per_atom": 1, "magnetic_order": "antiferromagnetic"}, "notes_on_the_results": {"notes": ["Part of U 6d lies far down, among the s bands, which pull its lower mark down to −10.1 eV, and can pull its centre too, which comes out at −3.81 eV, so neither is given as a value.", "Within 1.5 eV of the Fermi level the density of states, per eV and atom and averaged over about 0.1 eV, is highest (1.79) at +1.35 eV. Within 1.5 eV of the Fermi level it is lowest (0.45) at −0.05 eV.", "The remaining notes are on the crystal's structure and ground state.", "The ground state's moments on uranium are the spins alone, without the orbital moments that spin–orbit coupling brings. The real moments on uranium, and their order, may be quite different, and in many such metals they vanish."]}, "run_times": {"this_property": ["Our DFT code, r²SCAN single point with density of states (18 atoms, 200 k-points, 1,260-point k-mesh for the density of states, spin-polarised): 8.7 min on 16 vCPUs (AMD EPYC)."]}}